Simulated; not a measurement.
{"material": "amorphous Si₅₁Ba₃₁Ge₁₁B₇ oxide", "nominal_atomic_percent": {"B": 2.64, "Ba": 11.68, "Ge": 4.14, "O": 62.34, "Si": 19.21}, "how_its_cells_were_made": "The learned potential PET-MAD-S 1.6 cooled 6 melts of about 99 atoms (starting temperature 4200 to 4500 K) at 110 to 120 K/ps, with its pressure corrected to DFT's, to 45% of their starting temperature, and then to 300 K in a few ps. VASP, in r²SCAN+rVV10 without spin, then relaxed each glass's atoms and volume at 0 K. Springs kept the hot anions from pairing. So fast a quench leaves more disorder than a real glass has, and the composition may really crystallise or unmix.", "cell": "Number 4 of 6. One cell's values scatter about the glass's.", "atoms_in_the_cell": {"B": 2, "Ba": 11, "Ge": 5, "O": 62, "Si": 19}, "structure": {"method": "A learned potential's quench, last relaxed in r²SCAN+rVV10 by our DFT code.", "cubic_cell_side_angstrom": 11.462, "positions_angstrom": {"B": [[4.64, 7.04, 5.87], [11.13, 7.36, 9.41]], "Ba": [[5.5, 7.74, 0.76], [10.56, 0.96, 4.94], [1.09, 3.39, 10.47], [4.54, 9.38, 8.54], [9.81, 9.49, 7.47], [1.71, 6.56, 2.05], [5.18, 5.17, 9.08], [8.86, 9.4, 2.33], [10.59, 4.7, 6.53], [3.01, 4.14, 5.64], [0.99, 10.08, 11.34]], "Ge": [[3.41, 8.87, 4.83], [2.21, 0.79, 2.9], [1.75, 7.28, 7.39], [0.53, 9.57, 3.4], [6.69, 2.45, 0.96]], "O": [[0.59, 6.97, 10.37], [7.0, 6.81, 9.95], [1.84, 2.33, 2.22], [9.86, 3.02, 0.11], [7.26, 1.67, 5.63], [8.34, 7.68, 0.52], [1.42, 5.71, 6.76], [5.72, 0.51, 3.78], [8.14, 1.87, 1.78], [5.33, 4.48, 4.23], [9.54, 6.95, 6.1], [10.85, 2.97, 8.51], [2.08, 1.1, 4.63], [7.74, 8.64, 4.98], [9.05, 1.2, 9.74], [0.91, 11.15, 2.55], [10.96, 9.92, 4.71], [1.35, 0.95, 9.87], [9.97, 0.66, 7.32], [7.3, 3.73, 11.37], [9.78, 7.52, 9.59], [7.01, 6.26, 5.43], [2.1, 10.04, 9.01], [11.35, 8.68, 2.06], [0.56, 3.68, 4.25], [0.52, 4.42, 1.58], [9.02, 4.75, 1.74], [6.42, 10.69, 5.87], [4.0, 1.55, 6.3], [8.34, 11.36, 4.05], [7.26, 8.95, 7.62], [6.1, 10.48, 1.7], [7.96, 4.31, 4.16], [6.65, 5.65, 2.32], [4.65, 6.05, 6.74], [3.67, 0.09, 2.26], [10.2, 10.23, 10.06], [5.22, 8.36, 6.05], [4.08, 5.55, 2.04], [3.76, 0.58, 8.72], [2.78, 5.37, 10.62], [3.64, 3.27, 8.23], [0.15, 7.68, 8.15], [3.85, 7.08, 4.73], [1.74, 0.46, 7.12], [6.52, 3.94, 6.52], [5.9, 1.16, 0.11], [5.53, 3.22, 1.98], [5.4, 10.04, 10.76], [2.83, 7.93, 11.41], [7.89, 10.87, 11.32], [2.4, 8.53, 6.41], [8.45, 2.77, 7.73], [3.53, 10.54, 5.52], [8.77, 6.74, 3.53], [9.17, 5.42, 10.63], [5.95, 1.89, 8.03], [2.84, 7.22, 8.81], [4.68, 9.38, 3.52], [10.08, 0.45, 0.62], [10.68, 2.23, 2.51], [2.09, 8.79, 3.65]], "Si": [[7.0, 0.3, 4.78], [8.36, 7.14, 5.1], [2.3, 6.86, 10.34], [7.06, 2.46, 7.0], [0.53, 3.3, 2.69], [9.7, 1.88, 1.28], [4.32, 1.88, 7.9], [2.84, 0.45, 5.92], [8.83, 4.27, 0.19], [8.49, 6.97, 10.55], [6.67, 4.72, 5.13], [5.29, 4.73, 2.58], [9.32, 11.37, 10.67], [8.15, 5.38, 2.9], [6.7, 9.13, 6.17], [9.72, 1.85, 8.36], [5.0, 10.83, 2.89], [6.29, 11.02, 0.13], [2.11, 0.15, 8.74]]}}, "density": {"method": "The volume that VASP's r²SCAN+rVV10 gave after the learned potential's quench.", "known_error": "It was 4% from the measured density (root mean square) in 45 oxide glasses and dense films.", "g_per_cm3": 3.77}, "thermal_conductivity": {"method": "Calculated by the harmonic theory of Allen and Feldman, in r²SCAN+rVV10 without spin, by our plane-wave PAW DFT code. That relaxed the cell's atoms again at its volume, to 0.003 eV/Å, and found its force constants by perturbation theory, at 500 eV and Γ. They were interpolated to 4×4×4 wavevectors, with the long-ranged forces of the Born charges. A mode's diffusivity sums its couplings to the others by the heat flux, and we gave that sum's delta function a Gaussian's standard deviation of 1.3 meV, which is four spacings of the lower half of the modes. The modes have Bose–Einstein statistics, and the structure is frozen at every temperature. Anharmonicity, the long free paths of sound waves, any electrons' heat and a film's interfaces are left out.", "known_error": "It usually reads low, and it failed its check on films. For about 55 bulk oxide glasses at room temperature, it gave a median 0.8 of the measured value, and 0.65 to 1.1 for eight in ten. About a quarter of those were measured as diffusivities, which we multiplied by our own heat capacities. For 19 oxide and nitride films the median was 0.8 too, but that range was 0.5 to 1.6, and it predicted the changes between one laboratory's films no better than assuming none. In–Zn and In–Ga–Zn oxides read 0.45 to 0.75, and no oxide of Hf or Zr could be checked. Other temperatures are nearly unchecked, and the cold values can be much lower still, as Si₃N₄'s was at 100 K.", "at_300_k_w_per_m_k": 0.464, "along_x_y_and_z_at_300_k_w_per_m_k": [0.43, 0.516, 0.444], "by_temperature_w_per_m_k": {"100 K": 0.283, "150 K": 0.354, "200 K": 0.402, "250 K": 0.437, "300 K": 0.464, "400 K": 0.502, "500 K": 0.526, "600 K": 0.542}}, "dielectric_response": {"method": "Perturbation theory in r²SCAN+rVV10 by our DFT code, on a shifted 2×2×2 mesh, with the ions' part from the harmonic modes at Γ. One soft mode can dominate that part in a cell.", "known_error": "These weren't themselves checked against measurements. In 356 oxide cells both constants were a median 2% above those of a method in VASP, whose static constant erred by about 25% against measured oxides. That one was 1.6 to 1.8 times too high for five of nine films with much La or Zr, and only 0.4 to 0.6 of the four highest measured constants, those of Nb₂O₅, SrTa₂O₆, LaLuO₃ and a bismuth borate.", "electronic_dielectric_constant": 2.68, "static_dielectric_constant": 8.25, "mean_born_charges_e": {"B": 2.16, "Ba": 2.64, "Ge": 3.27, "O": -1.75, "Si": 3.11}}, "run_times": ["r²SCAN+rVV10 relaxation, perturbation theory with a field and Allen–Feldman sums in our DFT code (99 atoms): 530 s on 16 vCPUs (AMD EPYC)."]}